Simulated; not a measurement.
{"formula": "FeIr2Pt", "space_group": "I-4m2", "property": "Mössbauer parameters", "of": {"nucleus": "193Ir"}, "method": {"name": "r²SCAN", "program": "dft", "known_error": "These runs use the DFT code's usual PAW data, as the ground state did."}, "notes": ["The hyperfine field rests on the calculated magnetic order, leaves out its orbital and dipolar parts, which can be as large, and isn't given as a value. It has hardly been tested at this nucleus, and may be several times off.", "Spin–orbit coupling is left out, which can move the gradients at and beside Ir and Pt. In our tests it moved some heavy elements' by next to nothing, and Bi's in Bi₂Se₃ by over half.", "The gradients are those of the magnetic state, whose order, uneven filling of the orbitals or slight distortion can give a site a gradient or an asymmetry that the structure's symmetry forbids.", "The remaining notes are on the crystal's structure and ground state.", "r²SCAN puts the magnetic metals Cr, Fe and Co too low in energy beside many of their compounds, so one that has been made can seem unstable, most of all where that element is among its competing phases.", "r²SCAN can give a metal moments that are too large, or that the real one lacks, and can choose the wrong order."], "structure": {"cell": {"a": 3.837, "c": 7.642}, "sites": [["Fe", "2a", 0, 0, 0], ["Ir", "2b", 0, 0, 0.5], ["Ir", "2c", 0, 0.5, 0.25], ["Pt", "2d", 0, 0.5, 0.75]], "relaxed_in": "r²SCAN", "starting_structure": "a calculated one from the Alexandria database"}, "values": {"sites": {"Ir1": {"isomer_shift_mm_per_s": 0.02, "quadrupole_splitting_mm_per_s": -0.82, "Vzz_1e21_V_per_m2": -5.29, "asymmetry": 0, "Vzz_axis": "along c", "contact_hyperfine_field_T": null}, "Ir2": {"isomer_shift_mm_per_s": 0.02, "quadrupole_splitting_mm_per_s": 0.17, "Vzz_1e21_V_per_m2": 1.09, "asymmetry": 0, "Vzz_axis": "along c", "contact_hyperfine_field_T": null}}, "mean_isomer_shift_mm_per_s": 0.02}, "ground_state": {"method": "r²SCAN", "program": "dft", "energy_above_hull_meV_per_atom": 73, "magnetic_order": "ferromagnetic"}, "notes_on_the_results": {"notes": ["The parameters are for atoms at rest. Velocities are for the γ ray of 73 keV. The splitting has the sign of eQVzz, for the ground level's tabulated quadrupole moment Q of +751 mb (Stone, IAEA, INDC(NDS)-0833, 2021). A site's number counts its element's sites in the structure's order.", "At Ir1 the calculation gives a contact hyperfine field of −68.3 T, counted as positive along the crystal's net spin moment.", "At Ir2 the calculation gives a contact hyperfine field of −58.7 T, counted as positive along the crystal's net spin moment.", "By Löwdin's projections in the DFT code, Ir1's d orbitals hold 7.98 electrons, and dxy + dx²−y² − (dxz + dyz)/2 − dz² is +0.08, with z along the axis of Vzz; Ir2's d orbitals hold 7.99 electrons, and dxy + dx²−y² − (dxz + dyz)/2 − dz² is +0.01, with z along the axis of Vzz. These counts move charge from anions to cations, so they compare only between sites with like neighbours, and to about 0.03 electron. A positive imbalance makes Vzz more positive, but uneven p orbitals, which aren't counted, often outweigh it.", "The isomer shift is against Ir metal, from the density at the nucleus by a straight line that is fitted to the measured shifts of 7 sites. So few sites make the known error itself unsure, and five of them are complex ions, which we calculated in salts of our own choice."]}, "run_times": {"this_property": ["r²SCAN single point with electric field gradients (4 atoms, 18,000 k-points, spin-polarised): 4.0 min on 16 vCPUs (Intel Xeon).", "r²SCAN single point with electric field gradients on a coarser k-mesh as a check (4 atoms, 6,615 k-points, spin-polarised): 2.0 min on 4 vCPUs (Intel Xeon).", "r²SCAN single point (4 atoms, 4,800 k-points, spin-polarised): 3.3 min on 4 vCPUs (Intel Xeon).", "Together these used 85 vCPU-minutes."]}}